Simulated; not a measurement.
{"material": "amorphous SiO₂/largely crystalline HfO₂ with an oxide layer of 75% In and 25% La", "family": "dipole layers between amorphous silica and largely crystalline hafnia", "design": {"dopant": "La", "codopant": "In", "share": 75}, "added_cations_1e14_per_cm2": {"In": 5.44, "La": 1.81}, "method": "Learned potentials made this structure. NEP89 quenched the two films, and PET-MAD relaxed them, and then, with every mass set to 25 u, melted the middle of the stack at 5000 K, held it at 3200 K for 4.5 ps, cooled it to 1400 K in 9 ps and then to 100 K, and relaxed it. r²SCAN at 500 eV (PAW, Γ point, dipole correction) then relaxed it for up to 12 steps, towards 0.12 eV/Å. Atoms tagged 0 stayed where the potentials put them, and those tagged 2 moved as one body. The undoped stacks' and crystalline oxides' values were calculated beforehand in the DFT code, with the same PAW files. A threshold shift is the vacuum step of a blank, which is the same stack with a layer of HfO₂, less this stack's.", "check_against_measurements": "This method missed its check: for six elements, differences between mean shifts were 0.32 V off, where 0.25 was allowed and predicting no change gives 0.44. That supports a large change's direction, and not its size. The other quantities are unchecked. No measured shift was compared for In.", "limits": "There is no silicon channel, gate metal or fixed charge, and the layer was put at the interface by hand. The potentials have no explicit long-range electrostatics. PET-MAD's energies favour large dipoles more than r²SCAN's do, so it probably exaggerates differences between layers. The slab's free faces can set its gap. The melt's height is fixed by an assumed volume for each oxide, which the added thickness mostly repeats.", "note": "This is one small glass. Its step scatters from glass to glass by 0.6 to 1.2 V, depending on the layer, so only the mean of many is a prediction. A state's shares are as the DFT code divides it among the atoms, and another division would give other shares.", "zero_of_the_shifts": "The blank only adds HfO₂ to HfO₂, which should shift nothing, yet its vacuum step lies 0.26 ± 0.05 V from that of the stack with no layer, for an unknown cause. So the zero of these shifts is unsure by about that much, and those from the blank were mostly more negative than the measured ones. This layer's mean shift is negative from the blank and positive from the stack with no layer, so the calculation doesn't show which way it moves a threshold.", "threshold_shift_of_all_cells_V": {"mean": -0.252, "standard_error": 0.069, "cells": 127, "mean_from_the_stack_with_no_layer": 0.016}, "r2SCAN": {"vacuum_step_hafnia_less_silica_eV": -2.194, "slab_gap_eV": 3.132, "highest_filled_state_shares": {"O": 0.96, "Si": 0.03, "Hf": 0.0, "In": 0.0, "La": 0.0}, "lowest_empty_state_shares": {"O": 0.5, "Si": 0.02, "Hf": 0.05, "In": 0.43, "La": 0.01}, "threshold_shift_V": 0.498, "largest_force_left_eV_per_angstrom": 0.292, "dopants": {"In": {"effective_coordination_number": 4.61, "oxygen_bond_angstrom": 2.112, "share_of_its_oxygens_on_Si": 0.3, "share_of_its_oxygens_on_Hf": 0.65}, "La": {"effective_coordination_number": 5.13, "oxygen_bond_angstrom": 2.414, "share_of_its_oxygens_on_Si": 0.6, "share_of_its_oxygens_on_Hf": 0.5}}, "Si_O_Si_bridges": 42, "oxygens_on_one_Si": 12, "O_O_bonds": 0}, "structure_from_the_learned_potentials": {"cell_angstrom": [10.5, 10.5, 29.0], "elements": "O O O O O Si Si O O O O O O O Si O O Si O O O Si Si Si Si O O Si O O O Si O Si O O O O O O O Si O O O Si O Si O O Si Si O O Si O Si O O Si Si O O O Si O Si O O Si O Si O O O O Hf Hf O Hf Hf O O O O O O O O Hf O O Hf Hf O Hf O Hf Hf O O O Hf O Hf Hf O Hf O Hf O O O O Hf O Hf Hf O Hf O Hf O Hf O O O O O O O O O O O O O O O Hf Hf Hf O O In O O O O In In O La O In O In O La O In O O O", "tags": "00010000110000011110000101110100111110010010011010111110110100111001111021121221221111122221212221111121122211212212122211121112221211222121211211111111111111111111", "positions_angstrom": [[8.595, 2.858, 5.204], [7.49, 2.323, 7.514], [4.572, 2.184, 7.799], [1.568, 6.117, 12.168], [8.938, 7.068, 8.456], [7.246, 3.088, 6.105], [4.482, 1.883, 6.209], [7.182, 4.684, 6.388], [7.772, 3.144, 11.679], [5.332, 10.183, 8.94], [0.291, 10.341, 7.869], [3.583, 8.041, 5.752], [9.866, 8.601, 6.162], [5.073, 6.066, 6.316], [10.054, 2.414, 5.806], [10.027, 4.564, 11.536], [4.129, 5.804, 12.378], [4.867, 1.258, 9.106], [2.704, 3.36, 11.853], [5.875, 2.416, 5.525], [7.478, 7.368, 6.354], [3.532, 6.531, 6.356], [8.811, 2.454, 8.436], [5.154, 0.207, 13.012], [6.568, 6.095, 6.891], [8.842, 3.75, 9.338], [3.422, 0.79, 9.764], [6.289, 2.521, 11.542], [2.935, 6.519, 7.877], [3.484, 4.885, 9.895], [10.207, 0.818, 5.468], [3.209, 9.513, 6.34], [5.267, 3.771, 11.788], [9.958, 8.682, 11.647], [0.686, 8.805, 12.695], [1.575, 1.771, 13.822], [8.959, 1.14, 9.35], [2.65, 5.409, 5.542], [6.499, 6.269, 8.512], [5.928, 2.003, 10.07], [4.184, 0.282, 5.964], [2.167, 3.931, 6.084], [1.002, 5.704, 9.602], [8.343, 9.506, 7.981], [10.048, 2.59, 7.416], [7.668, 6.75, 9.538], [6.219, 1.433, 12.735], [9.527, 10.202, 8.878], [7.763, 5.574, 10.645], [0.786, 3.398, 5.38], [3.79, 4.509, 11.437], [2.878, 2.323, 13.103], [10.049, 9.516, 10.252], [3.463, 8.606, 10.475], [0.41, 5.874, 11.122], [2.064, 4.099, 7.718], [3.777, 9.698, 9.374], [3.743, 0.962, 12.646], [1.741, 9.798, 5.744], [8.616, 4.233, 10.844], [8.673, 8.107, 7.186], [3.147, 9.31, 7.942], [9.874, 7.134, 11.141], [6.846, 7.315, 13.272], [7.054, 8.435, 12.06], [3.262, 2.797, 5.679], [2.335, 5.307, 8.789], [7.121, 7.954, 10.504], [5.78, 9.466, 12.141], [7.735, 2.758, 15.488], [8.53, 9.082, 12.381], [0.245, 10.005, 6.278], [3.993, 2.927, 23.729], [2.672, 9.941, 19.37], [5.08, 4.593, 17.995], [1.551, 2.926, 23.79], [6.325, 9.694, 18.33], [2.701, 4.676, 23.364], [9.201, 8.175, 21.775], [9.402, 1.155, 19.625], [0.112, 6.425, 22.265], [9.242, 9.931, 23.726], [2.517, 6.611, 19.613], [10.492, 6.442, 15.422], [5.355, 6.657, 15.844], [5.172, 9.892, 20.073], [7.346, 7.888, 18.889], [9.241, 2.93, 23.728], [6.8, 2.928, 23.783], [2.7, 1.175, 23.363], [6.48, 1.178, 21.964], [6.466, 9.154, 16.394], [7.947, 4.677, 23.357], [3.674, 4.742, 19.574], [1.551, 9.924, 23.788], [0.114, 2.927, 22.259], [9.203, 1.184, 21.772], [9.493, 4.91, 16.084], [1.217, 3.028, 18.176], [3.783, 3.19, 14.185], [10.484, 3.015, 20.001], [3.088, 8.099, 14.119], [2.7, 8.174, 23.365], [7.857, 6.222, 16.621], [9.117, 4.606, 19.717], [5.362, 6.428, 22.255], [6.476, 4.678, 21.966], [7.947, 8.177, 23.357], [0.078, 8.22, 18.153], [6.164, 6.4, 17.996], [3.953, 1.178, 21.778], [4.814, 8.084, 18.035], [6.8, 6.428, 23.781], [3.993, 9.93, 23.735], [3.706, 8.202, 19.736], [3.952, 8.182, 21.778], [9.229, 8.299, 19.599], [7.95, 1.178, 23.355], [1.229, 1.177, 21.974], [0.116, 9.925, 22.259], [9.943, 6.447, 20.156], [6.498, 3.121, 18.499], [2.62, 2.962, 19.898], [5.363, 2.927, 22.256], [0.338, 3.246, 16.215], [10.22, 4.912, 18.039], [7.344, 5.049, 19.009], [1.227, 4.678, 21.978], [1.553, 6.425, 23.796], [3.996, 6.428, 23.732], [5.531, 1.236, 18.118], [6.801, 9.928, 23.783], [8.11, 10.297, 18.929], [7.987, 2.679, 19.737], [9.198, 4.684, 21.773], [3.949, 4.682, 21.775], [9.242, 6.427, 23.737], [5.144, 2.955, 20.087], [1.228, 8.172, 21.976], [3.78, 1.291, 19.53], [5.362, 9.928, 22.26], [4.171, 8.486, 15.801], [3.431, 10.061, 16.686], [6.478, 8.179, 21.966], [7.252, 7.647, 15.256], [0.217, 1.14, 18.109], [0.55, 9.975, 15.685], [5.075, 6.402, 20.031], [8.532, 1.458, 15.018], [1.029, 8.155, 14.741], [0.072, 1.422, 15.15], [2.321, 7.773, 16.593], [4.187, 1.55, 15.897], [8.209, 4.134, 14.689], [1.264, 6.49, 17.851], [6.119, 2.805, 15.44], [2.935, 7.623, 12.132], [2.798, 1.821, 17.753], [5.491, 4.838, 14.158], [2.372, 4.687, 17.956], [1.439, 9.856, 17.592], [10.315, 9.92, 20.231], [8.048, 3.17, 17.063], [4.983, 10.16, 14.518]]}, "structure_after_r2SCAN": {"cell_angstrom": [10.5, 10.5, 29.0], "elements": "O O O O O Si Si O O O O O O O Si O O Si O O O Si Si Si Si O O Si O O O Si O Si O O O O O O O Si O O O Si O Si O O Si Si O O Si O Si O O Si Si O O O Si O Si O O Si O Si O O O O Hf Hf O Hf Hf O O O O O O O O Hf O O Hf Hf O Hf O Hf Hf O O O Hf O Hf Hf O Hf O Hf O O O O Hf O Hf Hf O Hf O Hf O Hf O O O O O O O O O O O O O O O Hf Hf Hf O O In O O O O In In O La O In O In O La O In O O O", "tags": "00010000110000011110000101110100111110010010011010111110110100111001111021121221221111122221212221111121122211212212122211121112221211222121211211111111111111111111", "positions_angstrom": [[8.595, 2.858, 5.204], [7.49, 2.323, 7.514], [4.572, 2.184, 7.799], [1.579, 6.165, 12.249], [8.938, 7.068, 8.456], [7.246, 3.088, 6.105], [4.482, 1.883, 6.209], [7.182, 4.684, 6.388], [7.869, 3.171, 11.643], [5.357, 10.248, 8.917], [0.291, 10.341, 7.869], [3.583, 8.041, 5.752], [9.866, 8.601, 6.162], [5.073, 6.066, 6.316], [10.054, 2.414, 5.806], [10.103, 4.562, 11.474], [4.126, 6.02, 12.168], [4.877, 1.31, 9.13], [2.968, 3.42, 11.692], [5.875, 2.416, 5.525], [7.478, 7.368, 6.354], [3.532, 6.531, 6.356], [8.811, 2.454, 8.436], [5.233, 0.337, 12.883], [6.568, 6.095, 6.891], [8.817, 3.792, 9.287], [3.443, 0.817, 9.79], [6.335, 2.713, 11.545], [2.935, 6.519, 7.877], [3.589, 4.93, 9.77], [10.207, 0.818, 5.468], [3.209, 9.513, 6.34], [5.454, 4.071, 11.733], [9.986, 8.736, 11.627], [0.768, 8.978, 12.583], [1.418, 2.111, 13.37], [8.96, 1.144, 9.357], [2.65, 5.409, 5.542], [6.499, 6.269, 8.512], [5.878, 2.105, 10.126], [4.184, 0.282, 5.964], [2.167, 3.931, 6.084], [1.064, 5.764, 9.654], [8.343, 9.506, 7.981], [10.048, 2.59, 7.416], [7.678, 6.763, 9.51], [6.177, 1.665, 12.766], [9.527, 10.202, 8.878], [7.834, 5.638, 10.657], [0.786, 3.398, 5.38], [3.947, 4.642, 11.303], [2.902, 2.493, 13.025], [10.059, 9.506, 10.22], [3.543, 8.656, 10.458], [0.455, 5.906, 11.171], [2.064, 4.099, 7.718], [3.809, 9.745, 9.346], [3.752, 1.032, 12.832], [1.741, 9.798, 5.744], [8.68, 4.276, 10.804], [8.673, 8.107, 7.186], [3.147, 9.31, 7.942], [9.921, 7.17, 11.212], [6.737, 7.604, 13.167], [7.055, 8.61, 11.9], [3.262, 2.797, 5.679], [2.335, 5.307, 8.789], [7.179, 8.036, 10.401], [5.88, 9.75, 11.857], [8.023, 3.569, 15.072], [8.556, 9.164, 12.362], [0.245, 10.005, 6.278], [4.421, 3.726, 23.498], [3.117, 10.727, 19.092], [5.468, 5.375, 17.793], [1.98, 3.725, 23.558], [6.829, 10.446, 18.099], [3.129, 5.475, 23.133], [9.629, 8.974, 21.544], [9.882, 1.935, 19.414], [0.54, 7.224, 22.034], [9.67, 10.73, 23.494], [2.942, 7.405, 19.456], [10.837, 7.126, 15.306], [5.618, 7.373, 15.743], [5.594, 10.676, 19.855], [7.739, 8.635, 18.726], [9.669, 3.729, 23.496], [7.228, 3.727, 23.551], [3.128, 1.974, 23.132], [6.909, 1.977, 21.733], [7.246, 10.004, 16.256], [8.375, 5.476, 23.125], [4.078, 5.528, 19.352], [1.979, 10.723, 23.557], [0.542, 3.726, 22.028], [9.632, 1.983, 21.54], [9.802, 5.62, 15.853], [1.716, 3.749, 17.867], [3.717, 3.368, 14.159], [10.942, 3.79, 19.777], [3.21, 8.366, 14.016], [3.128, 8.973, 23.134], [8.151, 6.965, 16.327], [9.539, 5.352, 19.499], [5.79, 7.227, 22.024], [6.905, 5.477, 21.734], [8.376, 8.976, 23.126], [0.363, 9.022, 17.938], [6.596, 7.162, 17.774], [4.381, 1.977, 21.546], [5.244, 8.916, 17.768], [7.229, 7.227, 23.55], [4.422, 10.729, 23.504], [4.156, 8.995, 19.497], [4.38, 8.981, 21.547], [9.598, 9.126, 19.411], [8.378, 1.977, 23.124], [1.657, 1.976, 21.742], [0.544, 10.724, 22.027], [10.426, 7.224, 19.892], [6.905, 3.914, 18.286], [3.067, 3.705, 19.634], [5.791, 3.726, 22.025], [0.668, 3.924, 16.01], [10.557, 5.609, 17.804], [7.762, 5.808, 18.794], [1.655, 5.477, 21.747], [1.981, 7.224, 23.564], [4.424, 7.227, 23.5], [6.003, 1.982, 17.874], [7.229, 10.727, 23.552], [8.571, 11.041, 18.826], [8.462, 3.448, 19.419], [9.626, 5.482, 21.541], [4.377, 5.481, 21.544], [9.67, 7.226, 23.505], [5.581, 3.727, 19.87], [1.657, 8.971, 21.745], [4.24, 2.06, 19.253], [5.79, 10.728, 22.028], [4.252, 8.948, 15.674], [3.634, 10.737, 16.286], [6.906, 8.978, 21.735], [7.419, 8.433, 14.98], [0.674, 1.894, 17.885], [0.734, 10.646, 15.548], [5.489, 7.207, 19.8], [8.698, 2.148, 14.813], [1.202, 8.852, 14.671], [0.238, 2.099, 14.989], [2.547, 8.453, 16.592], [4.877, 1.974, 15.588], [8.774, 4.814, 14.339], [1.477, 7.228, 17.876], [6.427, 3.703, 14.826], [2.807, 7.769, 12.071], [3.355, 2.616, 17.437], [5.372, 5.581, 14.02], [2.73, 5.5, 17.778], [1.78, 10.592, 17.386], [10.796, 10.707, 20.011], [8.191, 3.991, 16.676], [5.392, 10.181, 14.354]]}, "run_times": ["melt and quench of 2 cells with the learned potential PET-MAD, 64 runs (164 atoms): 2,007 to 5,425 s each on 4 vCPUs (AMD EPYC, Intel Xeon).", "r²SCAN relaxation, 127 runs (164 atoms): 134 to 1,088 s each on 16 vCPUs (AMD EPYC, Intel Xeon).", "HSE06 single point, 4 runs (164 atoms): 428 to 749 s each on 16 vCPUs (AMD EPYC)."]}